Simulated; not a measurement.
{"formula": "C6H18I4N2Pb", "space_group": "P2_1/c", "property": "effective masses", "method": {"name": "r²SCAN+rVV10 without spin–orbit coupling or phonons, as the bare bands' conductivity masses, averaged over each edge's carriers at 300 K", "program": "The DFT code and BoltzTraP2 26.3.1", "known_error": "Without spin–orbit coupling, masses in compounds of Tl, Pb, Bi, Po or At can be far off, and in our tests on two lead chalcogenides were about four times the measured ones or more."}, "notes": ["The layers lie in the bc plane.", "A carrier's mass is the harmonic mean over directions.", "The distance to the next band is the least at one k-point, among the states within 0.1 eV of the edge.", "Spin–orbit coupling on its heavy atoms can change the masses markedly.", "Values are capped at 50 mₑ. A heavier mass is only rough, and the interpolation's noise can make it far too light.", "Coordinates of k are in the reciprocal axes of the conventional cell.", "The remaining notes are on the crystal's structure and ground state.", "Without spin–orbit coupling, the gap in r²SCAN+rVV10 of a halide of Tl or Pb is typically about 10% too narrow.", "With spin–orbit coupling a gap in r²SCAN+rVV10 is usually too narrow, so it needn't be nearer the real one than the gap without."], "caution": "The crystal's structure or ground state is in some doubt; see the notes after the results.", "values": {"electron_mass_mₑ": 0.46, "electron_masses_by_direction_mₑ": {"along b": 0.3, "along c": 0.32, "normal to the bc plane": "over 50"}, "electron_mass_within_layers_mₑ": 0.31, "electron_density_of_states_mass_mₑ": 0.91, "effective_density_of_conduction_states_at_300_K_per_cm3": 2.2e+19, "conduction_bottom_at": "Γ", "distance_to_the_next_conduction_band_eV": 0.24, "hole_mass_mₑ": 0.69, "hole_masses_by_direction_mₑ": {"along c": 0.46, "along b": 0.46, "normal to the bc plane": 32}, "hole_mass_within_layers_mₑ": 0.46, "hole_density_of_states_mass_mₑ": 1.1, "effective_density_of_valence_states_at_300_K_per_cm3": 2.9e+19, "valence_top_at": "zone-boundary point k = (0.5, 0, 0)", "distance_to_the_next_valence_band_eV": 0.34}, "structure": {"cell": {"a": 11.605, "b": 8.349, "c": 9.054, "beta": 107.35}, "sites": [["N", "4e", 0.2447, 0.0051, 0.6767], ["H", "4e", 0.1764, 0.538, 0.0843], ["H", "4e", 0.211, 0.0245, 0.7683], ["H", "4e", 0.2693, 0.1164, 0.6457], ["H", "4e", 0.3105, 0.7223, 0.251], ["H", "4e", 0.3426, 0.6909, 0.9965], ["H", "4e", 0.4115, 0.5625, 0.3281], ["H", "4e", 0.3853, 0.0959, 0.4821], ["H", "4e", 0.4798, 0.7214, 0.1413], ["H", "4e", 0.4918, 0.5846, 0.8478], ["Pb", "2a", 0, 0, 0], ["C", "4e", 0.3479, 0.6105, 0.223], ["C", "4e", 0.4069, 0.6346, 0.0966], ["C", "4e", 0.4582, 0.0178, 0.5486], ["I", "4e", 0.0529, 0.6836, 0.8276], ["I", "4e", 0.2805, 0.0825, 0.0798]], "relaxed_in": "r²SCAN+rVV10", "starting_structure": "a measured one from the Crystallography Open Database"}, "ground_state": {"method": "r²SCAN+rVV10", "program": "dft", "energy_above_hull_meV_per_atom": 42, "magnetic_order": "none"}, "notes_on_the_results": {"notes": ["Electrons, whose edge lies at Γ: 0.30 mₑ along b, 0.32 along c and 79 normal to the bc plane, with a harmonic mean of 0.46. Within the layers the mass runs from 0.30 mₑ along b to 0.32 along c, with a harmonic mean of 0.31. Their density-of-states mass, with all bands and valleys, is 0.91 mₑ. At the edge's own wavevector, the next band lies 0.27 eV higher. Among the states within 0.1 eV of the edge, that vertical distance falls to about 0.24 eV.", "The remaining notes are on the crystal's structure and ground state.", "The ground state's band edges weren't searched for again with spin–orbit coupling, so its gap with that may be too wide."]}, "run_times": {"this_property": ["r²SCAN+rVV10 single point with band energies, 6 runs (62 atoms, 12 k-points): from 17 s (bands at 26 k-points) to 78 s (bands at 320 k-points) on 16 vCPUs (AMD EPYC), summing to 6.3 min.", "BoltzTraP2, band interpolation and Boltzmann transport (62 atoms, 4 bands, 688 irreducible k-points): 10 s on 4 vCPUs (Intel Xeon).", "Together these used 1.7 vCPU-hours."]}}